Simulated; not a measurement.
{"property": "binding energies and charge levels of a defect pair", "host": "monoclinic HfO₂", "formula": "HfO2", "space_group": "P2_1/c", "defect": "an interstitial H next to an interstitial O", "symbol": "H_i–O_i", "method": "The defects' values and the gaps are calculated by DFT, and not measured. The main ones are the hybrid HSE06's, with PBE0's and r²SCAN's beside them where those were obtained. The program is the DFT code, a plane-wave PAW code, at 420 eV, with one mean-value k-point in each supercell. In every functional the cell is held at r²SCAN's lattice, and the host's sites and the distances between them are r²SCAN's. At each charge r²SCAN relaxed many starts in the small cell (sites, bonds made or broken, spins and random moves), and the best of those in the main cell. HSE06 then relaxed the best few at the charges that might be stable, with further starts where a carrier might settle on one atom. PBE0, whose gap is wider, relaxed HSE06's lowest states again. Charged cells have Kumagai and Oba's correction (Phys. Rev. B 89, 195205), by our own code, with the static permittivity. Band edges are the perfect crystal's in the same functional, a hybrid's from a coarse mesh plus r²SCAN's change to a fine one, and they aren't shifted to the measured gap. Some of the pair's states weren't run in PBE0 or the large cell. A hybrid's band edges have the atoms where its own relaxed perfect supercell has them. As a check of the size, r²SCAN's lowest structures were relaxed again in the large cell. There is no spin–orbit coupling, dispersion term or vibrational energy. Each run's spin is collinear and fixed. Open shells with no net spin were tried only on dangling bonds in a covalent crystal, or where some moments had turned over by themselves. Holes on separate anions were mostly tried only with parallel spins, so their net spin is undecided.", "known_error": "Against 60 measured levels of pairs, most of them in Si and none a deep one in an oxide, this method's HSE06 missed by 0.09 eV on average and by at most 0.42, so close levels or spins may be in the wrong order, and 14 of the 60 came out metastable or at or beyond a band's edge. Against 18 measured binding energies HSE06 missed by 0.21 eV on average and by at most 0.74, nearly always binding too strongly. Other functionals' values weren't checked against measurements. Levels in wide-gap oxides and nitrides are probably less sure, since they move with the share of exact exchange. The large cell moved about 95% of r²SCAN's levels and bindings by 0.09 eV or less, though it tends to move a layered host's further. Searching 61 defects again, with three times the random moves, found a lower state in HSE06 for 5 of them, by 0.2 to 0.5 eV, and at 7 of 183 stable charges.", "definitions": "The two parts are nearest neighbours of their kinds of site, and an interstitial lies beside its partner or on an atom beside it. A binding energy is the separate parts' energy less the pair's, so it's positive where they attract. At a fixed charge the parts share it in the cheapest way that their counted states allow, which may leave a hole (h⁺) or an electron (e⁻) to the crystal. At a given Fermi level each has its own stable charge, and electrons come and go at that level. A neutral defect is the lowest of its neutral state and its charged ones with their carriers given to the crystal, at the band's edge or self-trapped. Each charge has the lowest sites, shape and spin that were found for it, so a level may join states on unlike sites. Levels are thermodynamic. Stable charges, structures and unlabelled values are HSE06's. A level at or just beyond an edge is of a localised state, and may lie inside the real gap, above all where HSE06's is too narrow. Another functional's values are for the same charges, from its own valence band, and may lie outside its own gap. They're left out where no such state was obtained in it, or its lowest isn't counted. A state isn't counted if a carrier has over 30% of its weight spread on the far half of the atoms, so shallow, hydrogen-like levels are missing, and such a donor or acceptor shows as charged across the gap. Nor is one in which the host breaks down at an extreme charge, by joining its anions with more holes than the parts bring or by further atoms leaving their sites, though most that have a milder charge's shape do count, as do most pairs with v_O at +2. Such states weren't searched in full. A state's energy is its cell's less the perfect cell's, with its electrons exchanged at the valence band's top and no reservoir for its atoms. Its nearest atoms are in Å from its middle. An atom's moment is the spin in its share of the cell, which can be a neighbour's dangling bond's. A small v is a vacancy.", "notes_with_values_in_HSE06_unless_they_name_another_method": ["Some of these results are doubtful; see the notes after them."], "band_gap_eV": {"HSE06": 5.72, "PBE0": 6.48, "r2SCAN": 4.59}, "binding_energies": {"at_fixed_charge": [{"reaction": "H_i(+1) + O_i(+2) → H_i–O_i(+3)", "binding_eV": {"HSE06": -0.25, "r2SCAN": -0.25}}, {"reaction": "H_i(+1) + O_i(0) → H_i–O_i(+1)", "binding_eV": {"HSE06": 0.24, "PBE0": 0.24, "r2SCAN": 0.24, "r2SCAN_in_the_large_cell": 0.25}}, {"reaction": "H_i(+1) + O_i(-2) → H_i–O_i(-1)", "binding_eV": {"HSE06": 1.1, "PBE0": 1.1, "r2SCAN": 1.05, "r2SCAN_in_the_large_cell": 1.07}}, {"reaction": "H_i(-1) + O_i(-2) → H_i–O_i(-3)", "binding_eV": {"HSE06": -0.1, "PBE0": -0.1, "r2SCAN": -0.11, "r2SCAN_in_the_large_cell": -0.23}}], "by_fermi_level_in_HSE06": [{"fermi_level": "the host's own trapped hole's", "reaction": "H_i(+1) + O_i(+2) → H_i–O_i(+3)", "binding_eV": {"HSE06": -0.25}}, {"fermi_level": "mid-gap", "reaction": "H_i(+1) + O_i(-2) → H_i–O_i(-1)", "binding_eV": {"HSE06": 1.1}}, {"fermi_level": "the conduction band's bottom", "reaction": "H_i(-1) + O_i(-2) → H_i–O_i(-3)", "binding_eV": {"HSE06": -0.1}}], "between_neutral_defects_in_HSE06": {"binding_eV": {"HSE06": 3.17}, "with_their_carriers_in_the_crystal": []}}, "stable_charges_in_HSE06": [3, 1, -1, -3], "charge_transition_levels": [{"transition": "(+3/+1)", "above_valence_band_eV": {"HSE06": 0.67, "r2SCAN": -0.1}, "below_conduction_band_in_HSE06_eV": 5.05}, {"transition": "(+1/-1)", "above_valence_band_eV": {"HSE06": 2.06, "PBE0": 2.45, "r2SCAN": 1.25, "r2SCAN_in_the_large_cell": 1.25}, "below_conduction_band_in_HSE06_eV": 3.66}, {"transition": "(-1/-3)", "above_valence_band_eV": {"HSE06": 4.67, "PBE0": 5.06, "r2SCAN": 3.83, "r2SCAN_in_the_large_cell": 3.89}, "below_conduction_band_in_HSE06_eV": 1.05}], "levels_of_metastable_charges_between": [{"transition": "(+3/+2)", "above_valence_band_eV": {"HSE06": 0.77, "r2SCAN": -0.15}, "below_conduction_band_in_HSE06_eV": 4.95}, {"transition": "(+2/+1)", "above_valence_band_eV": {"HSE06": 0.57, "PBE0": 0.94, "r2SCAN": -0.04, "r2SCAN_in_the_large_cell": -0.04}, "below_conduction_band_in_HSE06_eV": 5.15}, {"transition": "(+1/0)", "above_valence_band_eV": {"HSE06": 2.52, "r2SCAN": 1.55}, "below_conduction_band_in_HSE06_eV": 3.2}, {"transition": "(0/-1)", "above_valence_band_eV": {"HSE06": 1.61, "r2SCAN": 0.95}, "below_conduction_band_in_HSE06_eV": 4.11}, {"transition": "(-2/-3)", "above_valence_band_eV": {"HSE06": 3.44, "r2SCAN": 2.64}, "below_conduction_band_in_HSE06_eV": 2.28}], "parts_alone": {"H_i": {"stable_charges_in_HSE06": [1, -1], "charge_transition_levels": [{"transition": "(+1/-1)", "above_valence_band_eV": {"HSE06": 4.07, "PBE0": 4.46, "r2SCAN": 3.25, "r2SCAN_in_the_large_cell": 3.24}, "below_conduction_band_in_HSE06_eV": 1.65}], "levels_of_metastable_charges_between": [{"transition": "(+1/0)", "above_valence_band_eV": {"HSE06": 5.45, "r2SCAN": 4.51}, "below_conduction_band_in_HSE06_eV": 0.27}, {"transition": "(0/-1)", "above_valence_band_eV": {"HSE06": 2.68, "r2SCAN": 1.98}, "below_conduction_band_in_HSE06_eV": 3.04}]}, "O_i": {"stable_charges_in_HSE06": [2, 1, 0, -2], "charge_transition_levels": [{"transition": "(+2/+1)", "above_valence_band_eV": {"HSE06": 0.91, "PBE0": 1.3, "r2SCAN": -0.01, "r2SCAN_in_the_large_cell": -0.01}, "below_conduction_band_in_HSE06_eV": 4.81}, {"transition": "(+1/0)", "above_valence_band_eV": {"HSE06": 0.92, "PBE0": 1.29, "r2SCAN": 0.31, "r2SCAN_in_the_large_cell": 0.32}, "below_conduction_band_in_HSE06_eV": 4.8}, {"transition": "(0/-2)", "above_valence_band_eV": {"HSE06": 2.5, "PBE0": 2.88, "r2SCAN": 1.65, "r2SCAN_in_the_large_cell": 1.66}, "below_conduction_band_in_HSE06_eV": 3.22}], "levels_of_metastable_charges_between": [{"transition": "(0/-1)", "above_valence_band_eV": {"HSE06": 2.89, "PBE0": 3.28, "r2SCAN": 1.93, "r2SCAN_in_the_large_cell": 1.95}, "below_conduction_band_in_HSE06_eV": 2.83}, {"transition": "(-1/-2)", "above_valence_band_eV": {"HSE06": 2.1, "PBE0": 2.48, "r2SCAN": 1.38, "r2SCAN_in_the_large_cell": 1.37}, "below_conduction_band_in_HSE06_eV": 3.62}]}}, "states": [{"method": "HSE06", "charge": 3, "stable_for_fermi_levels_eV": [0.0, 0.67], "net_spin_μB": 0, "structure": "One O lies between the sites, with 2 O at 1.43 Å and 2 Hf at 2.27 to 2.63 Å. One H lies between the sites, with 1 O at 0.97 Å. Those two atoms are 4.35 Å apart.", "energy_eV": {"HSE06": -582.903}, "of_which_Kumagai_Oba_correction_eV": 1.009, "nearest_atoms": ["O 0.05 1.43 1.64", "H -0.05 -1.43 -1.64", "O 0.36 -0.63 -2.02", "O 0.38 2.75 1.20", "O -0.02 0.57 0.49", "O 0.98 -3.07 -1.33", "Hf 2.01 1.36 0.49", "O -1.37 -2.70 -2.99", "Hf 2.31 -1.65 -2.06", "O 0.09 2.16 3.93", "O -0.47 -0.57 2.94", "O -1.83 -2.65 -0.40", "Hf -1.60 1.02 3.63", "O -2.29 2.51 2.21", "Hf -0.34 -1.21 -4.26", "Hf -0.83 1.16 -1.63", "O -2.19 -0.12 -0.60", "O -1.80 -0.02 -3.23", "O 1.42 -2.22 -3.89", "O 2.43 -0.06 1.95", "Hf -0.73 -4.19 -1.59", "Hf -2.97 -1.60 -2.04", "O 2.78 2.48 2.16"], "next_state_found": {"method": "HSE06", "higher_by_eV": {"HSE06": 0.11}, "net_spin_μB": 0, "structure": "One O lies between the sites, with 2 O at 1.42 to 1.43 Å and 2 Hf at 2.29 to 2.69 Å. One H lies between the sites, with 1 O at 0.97 Å. Those two atoms are 3.06 Å apart."}}, {"method": "HSE06", "charge": 2, "stable_for_fermi_levels_eV": null, "net_spin_μB": 1, "structure": "One H lies between the sites, with 1 O at 0.98 Å. One O lies between the sites, with 1 O at 1.36 Å and 3 Hf at 2.16 to 2.78 Å. Those two atoms are 2.91 Å apart. Its largest moments, in μB, are 0.54 on O, 0.21 on O and 0.15 on O.", "energy_eV": {"HSE06": -582.13}, "of_which_Kumagai_Oba_correction_eV": 0.506}, {"method": "HSE06", "charge": 1, "stable_for_fermi_levels_eV": [0.67, 2.06], "net_spin_μB": 0, "structure": "One H lies between the sites, with 1 O at 0.97 Å. One O lies 0.95 Å from a 3-fold site of O, with 1 O at 1.46 Å and 2 Hf at 2.14 to 2.22 Å. Those two atoms are 3.43 Å apart.", "energy_eV": {"HSE06": -581.562}, "of_which_Kumagai_Oba_correction_eV": 0.161, "nearest_atoms": ["H -0.33 1.09 1.28", "O 0.33 -1.09 -1.28", "O -0.02 0.34 0.76", "O 0.81 -0.41 -2.48", "O 0.70 2.66 1.46", "Hf -0.66 0.81 -1.40", "Hf 2.31 -1.90 -1.87", "O -2.09 2.16 2.36", "O -1.69 2.28 -0.24", "Hf 2.00 1.20 0.75", "O 1.21 -3.52 -1.21", "O -0.34 -0.85 3.11", "Hf -1.10 -1.52 1.22", "O -2.17 -0.39 -0.42", "Hf -1.03 3.77 1.18", "O -1.68 -0.34 -3.06", "Hf -1.48 0.69 3.82", "O 2.94 -0.38 -0.47", "O 1.10 1.81 -1.07", "O -2.63 -0.33 2.18", "O 0.26 1.77 4.05", "O -1.23 -2.99 -2.87", "O -1.69 -2.93 -0.24", "Hf -0.20 -1.46 -4.14"], "next_state_found": {"method": "HSE06", "higher_by_eV": {"HSE06": 0.17}, "net_spin_μB": 0, "structure": "One H lies between the sites, with 1 O at 0.96 Å. One O lies 0.75 Å from a 3-fold site of O, with 1 O at 1.45 Å and 3 Hf at 2.14 to 2.34 Å. Those two atoms are 3.03 Å apart."}}, {"method": "HSE06", "charge": 0, "stable_for_fermi_levels_eV": null, "net_spin_μB": 1, "structure": "One H lies between the sites, with 1 O at 0.97 Å. One O lies between the sites, with 1 H at 0.97 Å, 5 O at 2.02 to 2.62 Å and 3 Hf at 2.26 to 2.38 Å. Those two atoms are 0.97 Å apart. Its largest moments, in μB, are 0.68 on O and 0.24 on O.", "energy_eV": {"HSE06": -579.043}, "of_which_Kumagai_Oba_correction_eV": 0}, {"method": "HSE06", "charge": -1, "stable_for_fermi_levels_eV": [2.06, 4.67], "net_spin_μB": 0, "structure": "One H lies between the sites, with 1 O at 0.96 Å. One O lies between the sites, with 1 H at 0.96 Å, 3 Hf at 2.17 to 2.37 Å and 6 O at 2.29 to 2.62 Å. Those two atoms are 0.96 Å apart.", "energy_eV": {"HSE06": -577.434}, "of_which_Kumagai_Oba_correction_eV": 0.004, "nearest_atoms": ["H -0.19 0.34 -0.29", "O 0.19 -0.34 0.29", "O -1.13 1.23 -1.76", "O -1.68 1.25 0.81", "O 1.27 1.82 -0.20", "Hf -0.89 -0.29 2.17", "Hf -0.44 -2.37 -0.35", "O 0.93 -1.42 -1.59", "O 0.07 -2.09 1.77", "Hf 2.23 0.06 -0.84", "Hf -0.53 2.80 -0.40", "O -2.17 -1.34 0.58", "O 0.77 0.86 2.54", "Hf -2.77 0.15 -0.81", "O -1.64 -1.36 -2.03", "Hf -0.09 -0.36 -3.09", "O 2.98 -1.36 0.58"], "next_state_found": {"method": "HSE06", "higher_by_eV": {"HSE06": 0.03}, "net_spin_μB": 0, "structure": "One O lies between the sites, with 1 H at 0.97 Å, 3 Hf at 2.11 to 2.30 Å and 7 O at 2.20 to 2.61 Å. One H lies between the sites, with 1 O at 0.97 Å. Those two atoms are 0.97 Å apart."}}, {"method": "HSE06", "charge": -2, "stable_for_fermi_levels_eV": null, "net_spin_μB": 1, "structure": "One H lies between the sites, with 1 O at 0.96 Å. One O lies between the sites, with 1 H at 0.96 Å, 3 Hf at 2.18 to 2.32 Å and 6 O at 2.31 to 2.67 Å. Those two atoms are 0.96 Å apart. Of the host's other atoms, these have drawn together: Hf–O from 3.73 to 2.67 Å. Its largest moments, in μB, are 0.34 on Hf, 0.20 on Hf and 0.10 on H.", "energy_eV": {"HSE06": -571.543}, "of_which_Kumagai_Oba_correction_eV": 0.17}, {"method": "HSE06", "charge": -3, "stable_for_fermi_levels_eV": [4.67, 5.72], "net_spin_μB": 0, "structure": "One O lies between the sites, with 3 Hf at 2.07 to 2.15 Å and 5 O at 2.33 to 2.59 Å. One H lies between the sites, with 3 Hf at 1.94 to 2.20 Å and 4 O at 2.11 to 2.32 Å. Those two atoms are 4.88 Å apart. Of the host's other atoms, these have drawn together: Hf–O from 3.73 to 2.81 Å.", "energy_eV": {"HSE06": -568.099}, "of_which_Kumagai_Oba_correction_eV": 0.403, "nearest_atoms": ["O -1.35 -0.31 2.01", "H 1.35 0.31 -2.01", "Hf 1.22 2.21 -1.65", "Hf 0.45 0.09 1.07", "O 3.03 1.38 -2.71", "Hf -1.97 -2.26 1.48", "O 2.38 -1.33 -2.90", "O -0.21 1.00 -0.69", "Hf -2.38 -0.21 3.90", "Hf 1.68 0.24 -4.18", "Hf 3.35 -0.16 -1.24", "O 0.51 1.79 -3.59", "O -0.61 -1.48 0.14", "O -1.50 -2.06 3.63", "O 2.34 1.32 -0.01", "O 1.93 -1.35 -0.23", "O -0.26 1.94 1.69", "O -0.39 -1.54 -2.22", "O -3.23 1.33 2.62", "O -3.72 -1.27 2.39", "O -0.74 0.93 4.33", "O 1.42 -1.30 2.41", "O -2.79 1.35 0.01"], "next_state_found": {"method": "HSE06", "higher_by_eV": {"HSE06": 0.14}, "net_spin_μB": 0, "structure": "One O lies between the sites, with 3 Hf at 2.05 to 2.16 Å, 5 O at 2.34 to 2.56 Å and 1 H at 2.40 Å. One H lies between the sites, with 3 Hf at 1.97 to 2.12 Å and 3 O at 2.09 to 2.15 Å. Those two atoms are 2.40 Å apart. Of the host's other atoms, these have drawn together: Hf–O from 3.73 to 2.82 Å."}}], "search": {"charges_tried": [-5, -4, -3, -2, -1, 0, 1, 2, 3], "r2SCAN_relaxations_in_the_small_cell": 555, "r2SCAN_relaxations_in_the_main_cell": 65, "HSE06_relaxations": 47}, "host_crystal": {"lattice": "relaxed in r²SCAN", "primitive_cell_Å": ["5.1140 0.0000 -0.0063", "0.0000 5.1815 0.0000", "-0.8642 0.0000 5.2243"], "atoms_Å": ["Hf 0.8923 0.2168 1.5230", "Hf 3.3574 4.9648 3.6950", "Hf 3.7896 2.8075 1.0828", "Hf 0.4602 2.3740 4.1351", "O -0.1845 3.8465 2.7241", "O 4.4343 1.3350 2.4938", "O 4.0022 1.2557 5.1060", "O 0.2476 3.9258 0.1120", "O 1.6318 0.8613 3.4243", "O 2.6180 4.3202 1.7937", "O 2.1859 3.4521 4.4058", "O 2.0639 1.7294 0.8121"], "static_permittivity_in_r2SCAN_xx_yy_zz": [19.8, 18.3, 15.0], "supercells": {"small": {"atoms": 96, "nearest_image_Å": 10.6}, "main": {"atoms": 144, "nearest_image_Å": 12.4, "matrix": [[-1, 2, -1], [1, 2, 1], [2, -1, -1]], "k_point": [0.23, -0.23, -0.208]}, "large": {"atoms": 288, "nearest_image_Å": 15.9}}}, "notes_on_the_results": {"notes_with_values_in_HSE06_unless_they_name_another_method": ["The perfect crystal may itself gain by joining two O atoms where the Fermi level is near the valence band, so values there may be those of a metastable host.", "In HSE06 the host traps a hole by itself, 0.12 eV from the band's edge, so a further one that a defect holds no more than 0.05 eV deeper isn't counted."]}, "run_times": ["search of many r²SCAN relaxations, four at a time, in the small cell, 14 runs (97 to 98 atoms): 2,701 to 13,143 s each on 16 vCPUs (AMD EPYC, Intel Xeon).", "r²SCAN relaxation, in the main cell, 65 runs: 69 to 1,133 s each on 8 vCPUs (AMD EPYC, Intel Xeon).", "HSE06 band edges, in the primitive cell (12 atoms): 17 s on 32 vCPUs (AMD EPYC).", "r²SCAN band edges, in the primitive cell, 2 runs (12 atoms): 8 to 42 s each on 32 vCPUs (AMD EPYC).", "HSE06 relaxation, in the main cell, 37 runs: 7 to 39 s each on one H100.", "r²SCAN relaxation, in the large cell: 94 s on 32 vCPUs (AMD EPYC).", "r²SCAN relaxation, in the large cell, 4 runs: 8 to 14 s each on one H100.", "PBE0 relaxation, in the main cell, 5 runs: 6 to 11 s each on one H100.", "PBE0 band edges, in the primitive cell (12 atoms): 15 s on 32 vCPUs (AMD EPYC).", "HSE06 relaxation, in the main cell, 11 runs: 294 to 3,326 s each on 16 vCPUs (Intel Xeon).", "r²SCAN relaxation, in the main cell: 196 s on 16 vCPUs (Intel Xeon).", "HSE06 band edges, in the primitive cell (12 atoms): 31 s on 16 vCPUs (Intel Xeon).", "PBE0 band edges, in the primitive cell (12 atoms): 44 s on 16 vCPUs (Intel Xeon)."]}